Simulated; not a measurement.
{"property": "XPS core-level shifts at a defect", "host": "wurtzite ZnO", "formula": "ZnO", "space_group": "P6_3mc", "defect": "a vacancy of O", "symbol": "v_O(0)", "charge": 0, "series": ["Core-level shifts of the host's atoms around native defects in wurtzite ZnO"], "method": "Every value is calculated by DFT, and not measured, in the plane-wave PAW program VASP 6.6.1. The cell has 140 sites, on a lattice from r²SCAN in our DFT code, with one mean-value k-point, a cutoff of 410 eV, a finer grid for the density than usual and the PAW files O and Zn. The start is the lowest state of this charge in an earlier search of many sites, shapes and spins, in r²SCAN and HSE06. Its relaxation is in the meta-GGA r²SCAN, as a closed shell. That state's bonds, charges and core levels are used to choose at most three atoms, within 5.5 Å of the defect. On that structure, r²SCAN, the screened hybrid HSE06 and the GGA PBEsol give each one's binding energy as the difference of two total energies (ΔSCF), without and with a whole core hole. Its electron leaves the cell, the valence electrons relax, and the atoms and the other core electrons are held. The hole has no spin, and there is no spin–orbit coupling. Such an energy holds a constant of the PAW file, so only its shift is given, from a reference in the same supercell. Our own code aligns each cell with the perfect one by its far atoms' core levels, and takes out the potential of a charged defect's images, as Kumagai and Oba's point charges (Phys. Rev. B 89, 195205) in the crystal's calculated static permittivity. Bader charges are from critic2, with the smooth valence density summed in the whole density's basins, so they can differ from all-electron ones. The warm-ups start from neutral atoms' density, which in a charged cell draws a harmless warning from VASP's mixer (BRMIX).", "definitions": "A positive shift is to a higher binding energy. It's that between two peaks of one sample, with one Fermi level, in the limit of few defects. A defect that moves the Fermi level also moves all the peaks together, which isn't counted. A charged defect's own potential is counted, with no screening by free carriers or by a nearby defect of the other sign. The initial-state part is from the Kohn–Sham core level in the ground state, and the screening part is the rest, which is negative where the electrons screen the hole better than at the reference. The final state is the one that an SCF with a closed shell reached, and there are no satellites, widths or intensities. Few atoms lie beside a dilute defect, so a shift doesn't show that its peak could be seen. A small v is a vacancy.", "lab_check": "This method missed its lab check, whose mark was a mean miss of 25%. On 36 shifts of a host's atom with one or two known bonds changed, r²SCAN's mean miss was 0.63 eV, or 56% of the measured shifts' mean size (59% in HSE06 and 52% in PBEsol). Of the 34 that were measured at 0.3 eV or more, it gave 33 the right sign and 1 almost no shift, but it gave the smaller shift of Si–H in silicon the wrong sign. All are lines of O, C, Si, Ge or As, so no metal's line was checked, and none was measured at a lone defect in a bulk crystal. They are of the same bond at a surface, at an interface or in a film, where its strain, screening and charge differ. Our shift was too large in 13 of the 14 where our defect was charged (mostly O–H), and too small in 15 of the 22 where it was neutral. On 6 shifts between two forms of a guest, mostly in heavily doped or implanted samples, r²SCAN's mean miss was 2.55 eV (89%), with every sign right. Most of that miss is from two shifts in SiO₂ between forms of opposite charge, which it made about 2.5 times too large.", "known_error": "In our tests in r²SCAN, a cell about twice as large moved 35 shifts at 16 charged defects by a mean 0.02 eV (1.5% of their mean size) and at most 0.08, and 12 shifts at 6 neutral ones by a mean 0.04 eV (6%) and at most 0.15, at a deep defect in silicon. A cutoff of 600 eV with harder PAW files for the light elements moved 20 shifts by a mean 0.01 eV (0.7%). Like atoms' core levels in the perfect cells differ by up to 0.04 eV, and mostly by under 0.01, so a shift of under 0.1 eV means little. Searching 61 defects again, with three times the random moves, found a lower state at 7 of their 183 stable charges (4%).", "notes": ["Any electrons in the empty site are counted in its neighbours' Bader charges, and can be shared out unevenly among like atoms, so only their sum is reliable."], "lines": [{"line": "Zn 2p", "atom": "Zn1", "which": "the Zn whose bonds the defect changes most, or one of several such, which is on or near a site of its own, 1.7 Å from the nearest part of the defect", "neighbours_in_r²SCAN": "3 O at 2.00 Å", "Bader_charge_in_r²SCAN_e": 0.95, "against": "the line of Zn in the perfect crystal", "shift_eV": {"r²SCAN": 0.41, "HSE06": 0.41, "PBEsol": 0.4}, "agreement_between_methods": "The three methods agree on the sign. They span 0.01 eV, or 2% of their mean size.", "parts_in_r²SCAN_eV": {"initial_state": 1.03, "screening": -0.62}, "alignment_and_images_included_in_r²SCAN_eV": -0.03, "reference_sites_in_r²SCAN": [{"neighbours": "4 O at 1.97 to 1.98 Å", "Bader_charge_e": 1.27}]}, {"line": "O 1s", "atom": "O18", "which": "of the O at and around the defect, the one with the largest initial-state shift, which is on or near a site of its own, 5.2 Å from the nearest part of the defect", "neighbours_in_r²SCAN": "4 Zn at 1.96 to 1.98 Å", "Bader_charge_in_r²SCAN_e": -1.27, "against": "the line of O in the perfect crystal", "shift_eV": {"r²SCAN": 0.04, "HSE06": 0.03, "PBEsol": 0.04}, "agreement_between_methods": "The three methods agree that it's within 0.1 eV of zero. They span 0.01 eV.", "parts_in_r²SCAN_eV": {"initial_state": 0.04, "screening": 0.0}, "alignment_and_images_included_in_r²SCAN_eV": -0.03, "reference_sites_in_r²SCAN": [{"neighbours": "4 Zn at 1.97 to 1.98 Å", "Bader_charge_e": -1.27}]}], "structure_in_r²SCAN": {"shape": "A 4-fold site of O is empty.", "largest_force_eV_per_Å": 0.02, "triplet_above_the_closed_shell_at_this_structure_and_k_point_eV": 2.07, "nearest_and_most_shifted_atoms": {"columns": "atom, x, y and z (Å from the defect's middle), Bader charge (e), and initial-state shift (eV; O 1s and Zn 2p) from its own site in the perfect crystal, or for one of the defect's own atoms from its reference", "rows": ["Zn1 0.000 1.641 0.550 +0.95 +1.03", "Zn2 1.425 -0.821 0.558 +0.96 +1.03", "Zn3 -1.426 -0.823 0.557 +0.96 +1.03", "Zn4 -0.001 0.002 -1.747 +0.96 +1.03", "O5 -0.001 1.845 2.542 -1.27 +0.03", "O6 1.574 -0.906 -2.565 -1.27 +0.03", "O7 -1.595 -0.917 2.548 -1.27 +0.04", "O8 -1.573 -0.906 -2.566 -1.27 +0.02", "O9 1.597 -0.917 2.550 -1.27 +0.01", "O10 0.001 1.815 -2.569 -1.27 +0.02", "O11 -1.572 2.744 0.005 -1.27 +0.01", "O12 1.571 2.745 0.004 -1.27 +0.01", "O13 1.597 -2.732 0.008 -1.27 +0.01", "O14 -1.596 -2.733 0.008 -1.27 +0.01", "O15 3.169 -0.012 0.009 -1.27 +0.00", "O16 -3.169 -0.014 0.012 -1.27 +0.00", "Zn17 0.000 0.006 3.254 +1.26 +0.03", "O18 0.002 0.004 5.218 -1.27 +0.04", "O19 0.000 -0.004 -5.222 -1.27 -0.03"]}, "primitive_cell_Å": ["3.2354 0.0000 0.0000", "-1.6177 2.8020 0.0000", "0.0000 0.0000 5.2115"], "supercell_matrix": [[2, 4, -1], [1, -3, -1], [-4, -3, -1]], "nearest_image_Å": 12.4}, "run_times": ["r²SCAN relaxation in VASP, with core levels and a triplet's single point (139 atoms): 900 s on 16 vCPUs (AMD EPYC).", "r²SCAN relaxation of the perfect cell in VASP, with core levels (140 atoms): 606 s on 16 vCPUs (AMD EPYC).", "r²SCAN single point in VASP, and its Bader charges in critic2, 2 runs (139 to 140 atoms): 465 to 525 s each on 16 vCPUs (AMD EPYC).", "r²SCAN single points without a core hole and with each, in VASP, from a semilocal warm-up, 3 runs (139 to 140 atoms): 648 to 909 s each on 16 vCPUs (AMD EPYC, Intel Xeon).", "HSE06 single point without a core hole, in VASP, from a semilocal warm-up, 2 runs (139 to 140 atoms): 999 to 1,556 s each on 16 vCPUs (AMD EPYC, Intel Xeon).", "HSE06 single point with a core hole, in VASP, from a semilocal warm-up, 4 runs (139 to 140 atoms): 954 to 1,996 s each on 16 vCPUs (AMD EPYC, Intel Xeon).", "PBEsol single points without a core hole and with each, in VASP, from a semilocal warm-up, 3 runs (139 to 140 atoms): 512 to 637 s each on 16 vCPUs (AMD EPYC).", "PBEsol single point without a core hole, in VASP, from a semilocal warm-up (140 atoms): 241 s on 16 vCPUs (AMD EPYC)."]}